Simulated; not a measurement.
{"pair": "Cl–Ta", "atomic_numbers": [17, 73], "series": ["Short-range repulsion between Cl and another atom", "Short-range repulsion between Ta and another atom"], "about": "The energy of two neutral atoms as they're pushed together, over that of the separate atoms in the same method. It sets how an ion scatters and slows in plasma etching, sputtering and implantation. Each value is that of the lowest electronic state found with the nuclei at rest. A real collision can be too fast to stay in that state, and can eject electrons, and in a solid the neighbours change the last few eV.", "method": "All-electron calculations in PySCF, spin-unrestricted, with scalar relativity (spin-free X2C), Gaussian nuclei, density fitting and no spin–orbit coupling. The basis is Dyall's uncontracted all-electron triple-zeta one, to which we added even-tempered diffuse functions, and d and f functions in its gaps. It has no counterpoise correction. Of the functionals, r²SCAN is the main one, and only ωB97M-V has a term for dispersion.", "search": "At each distance r²SCAN searched the spins and the numbers of filled σ, π, δ and φ orbitals, in the like double-zeta basis, with real orbitals and the symmetry C2v. It moved one electron at a time, tried the neighbouring distances' configurations and orbitals, and tried opposite spins on the two atoms. The other methods ranked up to twelve of its configurations within 2 eV of its lowest, in that basis. Its own lowest few and each of theirs were then run in the triple-zeta basis, where each method gives its lowest. They all start from r²SCAN's orbitals, so they can miss a state that it puts higher or lacks, as where Hartree–Fock would part the two spins further, or slide into another of the same symmetry. No solution's stability was tested, so one may be a saddle point, and too high. For each free atom, up to eight within 2 eV were run in every method. A d-block atom was also run from every high-spin filling of its s and d orbitals, and of their hybrids. Under about 100 eV, Hartree–Fock then made a like search of its own for the pair, and gives the lower of its two results. MP2 and CCSD(T) weren't run on that search's states.", "correlated_methods": "CCSD(T) is unrestricted MP2 in the triple-zeta basis, plus the difference between CCSD(T) and MP2 in the double-zeta one, without its highest empty orbitals. For the pair it's the lowest over the configurations that are lowest in r²SCAN, ωB97M-V or MP2. A run with an amplitude over 0.6 has broken down, and isn't counted, for the pair or for an atom. CCSD(T) also needs the same Hartree–Fock determinant in both bases. So under 100 eV it isn't given where a jump in the difference between their MP2 correlation energies suggests otherwise, as at about 0.2% of points. MP2 and CCSD(T) correlate the outer 34 of the 90 electrons, and are given only at distances where a gap still lies between those and the rest. In MP2 tests of four heavy pairs that freeze shallow shells, that raised the repulsion by up to 4% at 20 to 110 eV, and by up to 16% at a few eV.", "formulas": "ZBL, Kr–C and Molière aren't calculations of this pair. They're the general screened Coulomb formulas that simulators of sputtering and implantation use, with the last two on Firsov's screening length, as in SDTrimSP's manual (Mutzke et al., report IPP 2019-02).", "numerical_checks": "A sample of 89 pairs was searched again, about twice as widely. Atoms with open d shells are the hardest to search, and there is one such atom in 39 of those pairs, and two in 14. Of the sample's 1845 distances, the second search was over 0.05 eV lower at 5 (at worst by 0.08 eV, for Mg–La at 2.2 Å, or 4% of its energy of 2.11 eV), and the first at 4 (at worst by 0.12 eV, for Br–Zr at 2 Å, or 7.1% of its energy of -1.67 eV). At 24 test geometries of 12 pairs, a much finer grid, exact integrals on the same density, and dropping fewer nearly dependent functions each moved r²SCAN's repulsion by at most 0.004 eV, and at most 0.7%.", "lab_check": "This sort of pair hasn't been checked against measurements, which we have only for pairs of noble gases. Pairs of noble gases missed our check against 26 curves of 14 pairs, which were fitted to the scattering of fast beams between 1954 and 1974, and mostly come from one review (Leonas, Sov. Phys. Usp. 15, 266 (1973)). At the middles of those curves, from 0.4 to 78 eV, r²SCAN's closest approach is off by a mean 5.4% (the mark was 5%, the signed mean is +3.7% and the worst 13%), CCSD(T)'s by 5.4% and the ZBL formula's by 9.7%. In its changes between pairs, of a mean 0.61 Å, r²SCAN is off by 21% (the mark was a third), with the right sign in 219 of the 222 over 0.1 Å.", "doubts": ["All the methods lack spin–orbit coupling, which is strong in Ta. In rough tests of six pairs with W, Pt, Pb or Bi (smeared r²SCAN without spin, in the double-zeta basis), it raised the repulsion by 8 to 48% at 2 to 5 eV, and moved it by up to 5% near 35 eV, and by at most 0.6% over 200 eV. So the last few eV are probably too low, and the free atom's spin needn't be the real one's.", "Some of these results are doubtful; see the notes after them."], "free_atoms_in_r²SCAN": {"Cl": {"spin": 1, "highest_filled_level_eV": -8.44}, "Ta": {"spin": 3, "highest_filled_level_eV": -4.72}}, "energies_eV": [{"distance_Å": 0.3, "r²SCAN": 7247.3, "LDA": 7232.6, "PBE0": 7244.9, "ωB97M-V": 7248.8, "Hartree–Fock": 7252.5, "ZBL": 7910.9, "Kr–C": 7426.9, "Molière": 7843.9}, {"distance_Å": 0.35, "r²SCAN": 4840.0, "LDA": 4827.3, "PBE0": 4837.9, "ωB97M-V": 4841.4, "Hartree–Fock": 4843.8, "ZBL": 5321.4, "Kr–C": 4984.8, "Molière": 5502.2}, {"distance_Å": 0.4, "r²SCAN": 3349.3, "LDA": 3337.8, "PBE0": 3347.5, "ωB97M-V": 3350.7, "Hartree–Fock": 3353.7, "MP2": 3351.8, "CCSD(T)": 3352.9, "ZBL": 3703.4, "Kr–C": 3453.9, "Molière": 3981.3}, {"distance_Å": 0.45, "r²SCAN": 2357.8, "LDA": 2348.1, "PBE0": 2356.3, "ωB97M-V": 2359.0, "Hartree–Fock": 2361.7, "MP2": 2358.2, "CCSD(T)": 2359.6, "ZBL": 2648.8, "Kr–C": 2455.3, "Molière": 2945.3}, {"distance_Å": 0.5, "r²SCAN": 1686.9, "LDA": 1678.6, "PBE0": 1685.8, "ωB97M-V": 1688.0, "Hartree–Fock": 1690.1, "MP2": 1685.7, "CCSD(T)": 1687.2, "ZBL": 1937.1, "Kr–C": 1783.0, "Molière": 2214.7}, {"distance_Å": 0.6, "r²SCAN": 921.3, "LDA": 914.8, "PBE0": 920.9, "ωB97M-V": 922.5, "Hartree–Fock": 924.9, "MP2": 919.3, "CCSD(T)": 921.1, "ZBL": 1091.5, "Kr–C": 989.6, "Molière": 1296.1}, {"distance_Å": 0.7, "r²SCAN": 543.7, "LDA": 538.2, "PBE0": 543.8, "ωB97M-V": 545.1, "Hartree–Fock": 548.6, "MP2": 541.9, "CCSD(T)": 544.1, "ZBL": 648.1, "Kr–C": 579.0, "Molière": 783.0}, {"distance_Å": 0.8, "r²SCAN": 332.9, "LDA": 328.0, "PBE0": 333.3, "ωB97M-V": 334.4, "Hartree–Fock": 339.3, "MP2": 331.2, "CCSD(T)": 333.8, "ZBL": 400.1, "Kr–C": 352.1, "Molière": 483.4}, {"distance_Å": 0.9, "r²SCAN": 205.9, "LDA": 201.6, "PBE0": 206.4, "ωB97M-V": 207.4, "Hartree–Fock": 213.0, "MP2": 204.0, "CCSD(T)": 206.8, "ZBL": 254.6, "Kr–C": 220.4, "Molière": 303.4}, {"distance_Å": 1.0, "r²SCAN": 129.8, "LDA": 126.1, "PBE0": 130.3, "ωB97M-V": 131.2, "Hartree–Fock": 136.9, "MP2": 127.8, "CCSD(T)": 130.5, "ZBL": 166.1, "Kr–C": 141.0, "Molière": 192.8}, {"distance_Å": 1.1, "r²SCAN": 83.66, "LDA": 80.79, "PBE0": 84.19, "ωB97M-V": 85.09, "Hartree–Fock": 88.99, "MP2": 82.47, "CCSD(T)": 84.6, "ZBL": 110.7, "Kr–C": 91.68, "Molière": 123.7}, {"distance_Å": 1.2, "r²SCAN": 53.38, "LDA": 50.82, "PBE0": 53.82, "ωB97M-V": 54.49, "Hartree–Fock": 58.86, "MP2": 52.74, "CCSD(T)": 54.36, "ZBL": 75.25, "Kr–C": 60.37, "Molière": 80.1}, {"distance_Å": 1.3, "r²SCAN": 33.19, "LDA": 30.94, "PBE0": 33.57, "ωB97M-V": 34.18, "Hartree–Fock": 38.14, "MP2": 32.46, "CCSD(T)": 34.02, "ZBL": 52.02, "Kr–C": 40.14, "Molière": 52.21}, {"distance_Å": 1.4, "r²SCAN": 19.9, "LDA": 17.89, "PBE0": 20.22, "ωB97M-V": 20.76, "Hartree–Fock": 24.33, "MP2": 19.33, "CCSD(T)": 20.66, "ZBL": 36.54, "Kr–C": 26.9, "Molière": 34.23}, {"distance_Å": 1.5, "r²SCAN": 11.01, "LDA": 9.207, "PBE0": 11.29, "ωB97M-V": 11.74, "Hartree–Fock": 14.95, "MP2": 10.65, "CCSD(T)": 11.68, "ZBL": 26.04, "Kr–C": 18.14, "Molière": 22.56}, {"distance_Å": 1.6, "r²SCAN": 5.071, "LDA": 3.444, "PBE0": 5.306, "ωB97M-V": 5.67, "Hartree–Fock": 8.493, "MP2": 4.964, "CCSD(T)": 5.631, "ZBL": 18.81, "Kr–C": 12.3, "Molière": 14.94}, {"distance_Å": 1.8, "r²SCAN": -1.37, "LDA": -2.691, "PBE0": -1.208, "ωB97M-V": -1.004, "Hartree–Fock": 1.078, "MP2": -1.268, "CCSD(T)": -1.013, "ZBL": 10.16, "Kr–C": 5.726, "Molière": 6.619}, {"distance_Å": 2.0, "r²SCAN": -3.833, "LDA": -4.877, "PBE0": -3.699, "ωB97M-V": -3.597, "Hartree–Fock": -2.249, "MP2": -3.702, "CCSD(T)": -3.612, "ZBL": 5.712, "Kr–C": 2.702, "Molière": 2.971}], "closest_approach": {"about": "The turning point of a head-on collision with that energy in the centre-of-mass frame, by interpolating each method's energies.", "values": [{"energy_eV": 1, "distance_Å": {"r²SCAN": 1.703, "LDA": 1.659, "PBE0": 1.709, "ωB97M-V": 1.718, "Hartree–Fock": 1.803, "MP2": 1.705, "CCSD(T)": 1.718, "ZBL": 2.671, "Kr–C": 2.269, "Molière": 2.276}, "formulas'_errors_in_%_of_r²SCAN's_distance": {"ZBL": 56.8, "Kr–C": 33.2, "Molière": 33.6}, "of_the_methods_but_Hartree–Fock": {"spread_in_%_of_r²SCAN's_distance": 3.4, "against_ZBL": "all stop the atoms closer together"}}, {"energy_eV": 3, "distance_Å": {"r²SCAN": 1.647, "LDA": 1.61, "PBE0": 1.652, "ωB97M-V": 1.66, "Hartree–Fock": 1.731, "MP2": 1.646, "CCSD(T)": 1.66, "ZBL": 2.237, "Kr–C": 1.972, "Molière": 1.998}, "formulas'_errors_in_%_of_r²SCAN's_distance": {"ZBL": 35.8, "Kr–C": 19.7, "Molière": 21.3}, "of_the_methods_but_Hartree–Fock": {"spread_in_%_of_r²SCAN's_distance": 3.1, "against_ZBL": "all stop the atoms closer together"}}, {"energy_eV": 10, "distance_Å": {"r²SCAN": 1.514, "LDA": 1.489, "PBE0": 1.518, "ωB97M-V": 1.525, "Hartree–Fock": 1.573, "MP2": 1.509, "CCSD(T)": 1.524, "ZBL": 1.805, "Kr–C": 1.654, "Molière": 1.698}, "formulas'_errors_in_%_of_r²SCAN's_distance": {"ZBL": 19.2, "Kr–C": 9.2, "Molière": 12.1}, "of_the_methods_but_Hartree–Fock": {"spread_in_%_of_r²SCAN's_distance": 2.4, "against_ZBL": "all stop the atoms closer together"}}, {"energy_eV": 30, "distance_Å": {"r²SCAN": 1.321, "LDA": 1.306, "PBE0": 1.323, "ωB97M-V": 1.327, "Hartree–Fock": 1.354, "MP2": 1.316, "CCSD(T)": 1.326, "ZBL": 1.458, "Kr–C": 1.373, "Molière": 1.432}, "formulas'_errors_in_%_of_r²SCAN's_distance": {"ZBL": 10.4, "Kr–C": 3.9, "Molière": 8.4}, "of_the_methods_but_Hartree–Fock": {"spread_in_%_of_r²SCAN's_distance": 1.6, "against_ZBL": "all stop the atoms closer together"}}, {"energy_eV": 100, "distance_Å": {"r²SCAN": 1.059, "LDA": 1.052, "PBE0": 1.06, "ωB97M-V": 1.063, "Hartree–Fock": 1.073, "MP2": 1.056, "CCSD(T)": 1.061, "ZBL": 1.126, "Kr–C": 1.08, "Molière": 1.149}, "formulas'_errors_in_%_of_r²SCAN's_distance": {"ZBL": 6.3, "Kr–C": 1.9, "Molière": 8.4}, "of_the_methods_but_Hartree–Fock": {"spread_in_%_of_r²SCAN's_distance": 1.0, "against_ZBL": "all stop the atoms closer together"}}, {"energy_eV": 300, "distance_Å": {"r²SCAN": 0.821, "LDA": 0.818, "PBE0": 0.822, "ωB97M-V": 0.823, "Hartree–Fock": 0.826, "MP2": 0.82, "CCSD(T)": 0.822, "ZBL": 0.863, "Kr–C": 0.834, "Molière": 0.902}, "formulas'_errors_in_%_of_r²SCAN's_distance": {"ZBL": 5.1, "Kr–C": 1.5, "Molière": 9.9}, "of_the_methods_but_Hartree–Fock": {"spread_in_%_of_r²SCAN's_distance": 0.5, "against_ZBL": "all stop the atoms closer together"}}, {"energy_eV": 1000, "distance_Å": {"r²SCAN": 0.586, "LDA": 0.584, "PBE0": 0.585, "ωB97M-V": 0.586, "Hartree–Fock": 0.586, "MP2": 0.585, "CCSD(T)": 0.586, "ZBL": 0.616, "Kr–C": 0.598, "Molière": 0.651}, "formulas'_errors_in_%_of_r²SCAN's_distance": {"ZBL": 5.2, "Kr–C": 2.1, "Molière": 11.1}, "of_the_methods_but_Hartree–Fock": {"spread_in_%_of_r²SCAN's_distance": 0.2, "against_ZBL": "all stop the atoms closer together"}}, {"energy_eV": 3000, "distance_Å": {"r²SCAN": 0.4154, "LDA": 0.4149, "PBE0": 0.4154, "ωB97M-V": 0.4155, "Hartree–Fock": 0.4156, "MP2": 0.4155, "CCSD(T)": 0.4156, "ZBL": 0.431, "Kr–C": 0.4202, "Molière": 0.4469}, "formulas'_errors_in_%_of_r²SCAN's_distance": {"ZBL": 3.7, "Kr–C": 1.2, "Molière": 7.6}, "of_the_methods_but_Hartree–Fock": {"spread_in_%_of_r²SCAN's_distance": 0.2, "against_ZBL": "all stop the atoms closer together"}}]}, "momentum_transfer_cross_section": {"about": "The classical scattering integral of 1 − cos θ over the impact area, at that energy in the centre-of-mass frame, by our own quadrature. A calculated curve counts only where it's positive, so the pair's attraction is left out. The nuclear stopping is the energy that the moving atom loses to one at rest, integrated over the impact area, and so is that area times half its loss in a head-on collision. It's for the elements' mean masses, and leaves out electronic stopping.", "values": [{"energy_eV": 100, "area_Å²": {"r²SCAN": 4.12, "LDA": 4.06, "PBE0": 4.14, "ωB97M-V": 4.15, "Hartree–Fock": 4.26, "MP2": 4.1, "CCSD(T)": 4.15, "ZBL": 4.65, "Kr–C": 4.25, "Molière": 4.74}, "formulas'_errors_in_%_of_r²SCAN's_area": {"ZBL": 12.8, "Kr–C": 3.0, "Molière": 15.0}, "nuclear_stopping": {"Cl on Ta": {"energy_in_the_laboratory_eV": 120, "eV_Å²": {"r²SCAN": 135.0, "ZBL": 152.0}}, "Ta on Cl": {"energy_in_the_laboratory_eV": 610, "eV_Å²": {"r²SCAN": 690.0, "ZBL": 778.0}}}}, {"energy_eV": 300, "area_Å²": {"r²SCAN": 2.55, "LDA": 2.53, "PBE0": 2.55, "ωB97M-V": 2.56, "Hartree–Fock": 2.59, "MP2": 2.54, "CCSD(T)": 2.55, "ZBL": 2.81, "Kr–C": 2.61, "Molière": 3.02}, "formulas'_errors_in_%_of_r²SCAN's_area": {"ZBL": 10.0, "Kr–C": 2.5, "Molière": 18.6}, "nuclear_stopping": {"Cl on Ta": {"energy_in_the_laboratory_eV": 359, "eV_Å²": {"r²SCAN": 251.0, "ZBL": 276.0}}, "Ta on Cl": {"energy_in_the_laboratory_eV": 1831, "eV_Å²": {"r²SCAN": 1280.0, "ZBL": 1410.0}}}}, {"energy_eV": 1000, "area_Å²": {"r²SCAN": 1.35, "LDA": 1.35, "PBE0": 1.35, "ωB97M-V": 1.35, "Hartree–Fock": 1.36, "MP2": 1.35, "CCSD(T)": 1.35, "ZBL": 1.49, "Kr–C": 1.4, "Molière": 1.66}, "formulas'_errors_in_%_of_r²SCAN's_area": {"ZBL": 9.9, "Kr–C": 3.4, "Molière": 22.6}, "nuclear_stopping": {"Cl on Ta": {"energy_in_the_laboratory_eV": 1196, "eV_Å²": {"r²SCAN": 443.0, "ZBL": 487.0}}, "Ta on Cl": {"energy_in_the_laboratory_eV": 6104, "eV_Å²": {"r²SCAN": 2260.0, "ZBL": 2490.0}}}}, {"energy_eV": 3000, "area_Å²": {"r²SCAN": 0.698, "LDA": 0.696, "PBE0": 0.698, "ωB97M-V": 0.698, "Hartree–Fock": 0.698, "MP2": 0.698, "CCSD(T)": 0.698, "ZBL": 0.761, "Kr–C": 0.721, "Molière": 0.839}, "formulas'_errors_in_%_of_r²SCAN's_area": {"ZBL": 8.9, "Kr–C": 3.2, "Molière": 20.2}, "nuclear_stopping": {"Cl on Ta": {"energy_in_the_laboratory_eV": 3588, "eV_Å²": {"r²SCAN": 686.0, "ZBL": 748.0}}, "Ta on Cl": {"energy_in_the_laboratory_eV": 18313, "eV_Å²": {"r²SCAN": 3500.0, "ZBL": 3820.0}}}}]}, "electronic_states": {"about": "In r²SCAN. The screening is the energy as a share of the bare nuclei's repulsion. The spin is the excess of electrons with one spin over those with the other, or 2S. Where S² is well over S(S + 1), the determinant mixes several spin states, and its spin needn't be the true ground state's. Other methods' spins are given where their lowest configuration's differs. A dipole is positive if the second atom's end is. The next configuration's energy is over the lowest's, and is given only where one that was run lies within 1 eV. It has to differ in its numbers of σ, π, δ or φ electrons, or of doubly filled orbitals.", "values": [{"distance_Å": 0.3, "screening": 0.122, "electrons": "33 σ, 37 π, 16 δ, 4 φ", "spin": 2, "S²": 2.01, "highest_filled_level_eV": -3.45, "dipole_D": -2.09, "next_configuration_eV": 0.63, "starts_tried": 11}, {"distance_Å": 0.35, "screening": 0.0948, "electrons": "32 σ, 38 π, 16 δ, 4 φ", "spin": 2, "S²": 2.01, "highest_filled_level_eV": -3.88, "dipole_D": -1.04, "next_configuration_eV": 0.01, "starts_tried": 13}, {"distance_Å": 0.4, "screening": 0.075, "electrons": "34 σ, 36 π, 16 δ, 4 φ", "spin": 0, "S²": 0.0, "highest_filled_level_eV": -3.42, "dipole_D": -4.22, "spin_in_other_methods": {"Hartree–Fock": 2}, "next_configuration_eV": 0.04, "starts_tried": 12}, {"distance_Å": 0.45, "screening": 0.0594, "electrons": "34 σ, 36 π, 16 δ, 4 φ", "spin": 0, "S²": 0.0, "highest_filled_level_eV": -4.07, "dipole_D": -3.72, "next_configuration_eV": 0.85, "starts_tried": 9}, {"distance_Å": 0.5, "screening": 0.0472, "electrons": "34 σ, 36 π, 16 δ, 4 φ", "spin": 0, "S²": 0.0, "highest_filled_level_eV": -4.04, "dipole_D": -3.54, "next_configuration_eV": 0.73, "starts_tried": 8}, {"distance_Å": 0.6, "screening": 0.0309, "electrons": "34 σ, 36 π, 16 δ, 4 φ", "spin": 0, "S²": 0.0, "highest_filled_level_eV": -4.04, "dipole_D": -3.21, "spin_in_other_methods": {"Hartree–Fock": 2}, "next_configuration_eV": 0.27, "starts_tried": 11}, {"distance_Å": 0.7, "screening": 0.0213, "electrons": "33 σ, 37 π, 16 δ, 4 φ", "spin": 2, "S²": 2.0, "highest_filled_level_eV": -3.76, "dipole_D": -0.78, "spin_in_other_methods": {"LDA": 0, "PBE0": 0, "ωB97M-V": 0, "MP2": 0, "CCSD(T)": 0}, "next_configuration_eV": 0.05, "starts_tried": 12}, {"distance_Å": 0.8, "screening": 0.0149, "electrons": "34 σ, 36 π, 16 δ, 4 φ", "spin": 0, "S²": 0.0, "highest_filled_level_eV": -4.27, "dipole_D": -1.27, "spin_in_other_methods": {"Hartree–Fock": 2}, "next_configuration_eV": 0.24, "starts_tried": 13}, {"distance_Å": 0.9, "screening": 0.0104, "electrons": "34 σ, 36 π, 16 δ, 4 φ", "spin": 0, "S²": 0.0, "highest_filled_level_eV": -4.39, "dipole_D": 0.08, "spin_in_other_methods": {"Hartree–Fock": 2}, "next_configuration_eV": 0.78, "starts_tried": 15}, {"distance_Å": 1.0, "screening": 0.00727, "electrons": "34 σ, 36 π, 16 δ, 4 φ", "spin": 0, "S²": 0.0, "highest_filled_level_eV": -4.08, "dipole_D": 0.74, "spin_in_other_methods": {"Hartree–Fock": 2}, "next_configuration_eV": 0.86, "starts_tried": 19}, {"distance_Å": 1.1, "screening": 0.00515, "electrons": "35 σ, 36 π, 15 δ, 4 φ", "spin": 2, "S²": 2.01, "highest_filled_level_eV": -4.18, "dipole_D": -1.17, "spin_in_other_methods": {"Hartree–Fock": 6}, "next_configuration_eV": 0.66, "starts_tried": 25}, {"distance_Å": 1.2, "screening": 0.00358, "electrons": "36 σ, 36 π, 14 δ, 4 φ", "spin": 0, "S²": 1.0, "highest_filled_level_eV": -4.67, "dipole_D": -0.7, "spin_in_other_methods": {"LDA": 2, "PBE0": 2, "ωB97M-V": 2, "Hartree–Fock": 2, "CCSD(T)": 2}, "next_configuration_eV": 0.72, "starts_tried": 19}, {"distance_Å": 1.3, "screening": 0.00241, "electrons": "36 σ, 36 π, 14 δ, 4 φ", "spin": 0, "S²": 1.01, "highest_filled_level_eV": -4.05, "dipole_D": -0.03, "spin_in_other_methods": {"LDA": 2, "PBE0": 2, "ωB97M-V": 2, "Hartree–Fock": 2, "MP2": 2, "CCSD(T)": 2}, "next_configuration_eV": 0.71, "starts_tried": 16}, {"distance_Å": 1.4, "screening": 0.00156, "electrons": "36 σ, 36 π, 14 δ, 4 φ", "spin": 0, "S²": 1.01, "highest_filled_level_eV": -3.73, "dipole_D": 0.26, "spin_in_other_methods": {"LDA": 2, "PBE0": 2, "ωB97M-V": 2, "Hartree–Fock": 2, "MP2": 2, "CCSD(T)": 2}, "next_configuration_eV": 0.71, "starts_tried": 19}, {"distance_Å": 1.5, "screening": 0.000925, "electrons": "36 σ, 36 π, 14 δ, 4 φ", "spin": 0, "S²": 1.01, "highest_filled_level_eV": -3.61, "dipole_D": 0.35, "spin_in_other_methods": {"LDA": 2, "PBE0": 2, "ωB97M-V": 2, "Hartree–Fock": 2, "MP2": 2, "CCSD(T)": 2}, "next_configuration_eV": 0.66, "starts_tried": 16}, {"distance_Å": 1.6, "screening": 0.000454, "electrons": "36 σ, 36 π, 14 δ, 4 φ", "spin": 0, "S²": 1.01, "highest_filled_level_eV": -3.62, "dipole_D": 0.35, "spin_in_other_methods": {"LDA": 2, "PBE0": 2, "ωB97M-V": 2, "Hartree–Fock": 2, "MP2": 2, "CCSD(T)": 2}, "next_configuration_eV": 0.47, "starts_tried": 18}, {"distance_Å": 1.8, "screening": -0.000138, "electrons": "36 σ, 36 π, 14 δ, 4 φ", "spin": 0, "S²": 1.01, "highest_filled_level_eV": -3.83, "dipole_D": 0.34, "spin_in_other_methods": {"LDA": 2, "PBE0": 2, "ωB97M-V": 2, "Hartree–Fock": 2, "CCSD(T)": 2}, "next_configuration_eV": 0.14, "starts_tried": 21}, {"distance_Å": 2.0, "screening": -0.000429, "electrons": "35 σ, 37 π, 14 δ, 4 φ", "spin": 4, "S²": 6.01, "highest_filled_level_eV": -3.57, "dipole_D": 1.25, "spin_in_other_methods": {"LDA": 2, "PBE0": 2, "ωB97M-V": 2, "MP2": 2, "CCSD(T)": 2}, "next_configuration_eV": 0.07, "starts_tried": 22}]}, "convergence_with_the_basis": [{"distance_Å": 0.4, "r²SCAN_eV": {"double_zeta": 3383.5, "triple_zeta": 3349.3, "quadruple_zeta": 3345.0}, "triple_over_quadruple_in_%": 0.1}, {"distance_Å": 0.8, "r²SCAN_eV": {"double_zeta": 339.6, "triple_zeta": 332.9, "quadruple_zeta": 331.7}, "triple_over_quadruple_in_%": 0.4}, {"distance_Å": 1.3, "r²SCAN_eV": {"double_zeta": 34.1, "triple_zeta": 33.19, "quadruple_zeta": 32.93}, "triple_over_quadruple_in_%": 0.8}, {"distance_Å": 1.6, "r²SCAN_eV": {"double_zeta": 5.4, "triple_zeta": 5.071, "quadruple_zeta": 4.965}, "triple_over_quadruple_in_%": 2.1}], "against_VASP": {"about": "How close VASP's PAW files can come. These are other runs than those above: r²SCAN without spin and with Fermi smearing of 0.3 eV, for the pair and its atoms, so that both codes treat spin and occupations alike. The values are free energies. VASP had its PBE-made files, a cubic box of 11 Å and the stated cutoff. Its error is against PySCF with all electrons, and includes those of its frozen cores, its overlapping spheres, its cutoff and its box, and that of PySCF's basis. The box's reached 3.5% in tests with Cs, at 3 eV. VASP's error is given as a percentage only where the all-electron repulsion is over 3 eV. A null is a run that didn't converge or finish, as VASP's may not where its spheres overlap far.", "values": [{"distance_Å": 0.9, "all_electrons_eV": 205.1, "VASP_eV": {"Cl and Ta at 400 eV": 109.3, "Cl and Ta_pv at 400 eV": 151.7, "Cl_h and Ta_sv_GW at 900 eV": 194.1}, "error_in_%": {"Cl and Ta at 400 eV": -46.7, "Cl and Ta_pv at 400 eV": -26.0, "Cl_h and Ta_sv_GW at 900 eV": -5.3}}, {"distance_Å": 1.0, "all_electrons_eV": 128.9, "VASP_eV": {"Cl and Ta at 400 eV": 80.99, "Cl and Ta_pv at 400 eV": 105.0, "Cl_h and Ta_sv_GW at 900 eV": 126.2}, "error_in_%": {"Cl and Ta at 400 eV": -37.2, "Cl and Ta_pv at 400 eV": -18.6, "Cl_h and Ta_sv_GW at 900 eV": -2.1}}, {"distance_Å": 1.1, "all_electrons_eV": 82.98, "VASP_eV": {"Cl and Ta at 400 eV": 60.4, "Cl and Ta_pv at 400 eV": 73.45, "Cl_h and Ta_sv_GW at 900 eV": 82.89}, "error_in_%": {"Cl and Ta at 400 eV": -27.2, "Cl and Ta_pv at 400 eV": -11.5, "Cl_h and Ta_sv_GW at 900 eV": -0.1}}, {"distance_Å": 1.2, "all_electrons_eV": 52.81, "VASP_eV": {"Cl and Ta at 400 eV": 44.28, "Cl and Ta_pv at 400 eV": 50.54, "Cl_h and Ta_sv_GW at 900 eV": 53.71}, "error_in_%": {"Cl and Ta at 400 eV": -16.2, "Cl and Ta_pv at 400 eV": -4.3, "Cl_h and Ta_sv_GW at 900 eV": 1.7}}, {"distance_Å": 1.3, "all_electrons_eV": 32.65, "VASP_eV": {"Cl and Ta at 400 eV": 30.81, "Cl and Ta_pv at 400 eV": 32.88, "Cl_h and Ta_sv_GW at 900 eV": 33.52}, "error_in_%": {"Cl and Ta at 400 eV": -5.7, "Cl and Ta_pv at 400 eV": 0.7, "Cl_h and Ta_sv_GW at 900 eV": 2.7}}, {"distance_Å": 1.4, "all_electrons_eV": 19.36, "VASP_eV": {"Cl and Ta at 400 eV": 19.72, "Cl and Ta_pv at 400 eV": 19.98, "Cl_h and Ta_sv_GW at 900 eV": 19.93}, "error_in_%": {"Cl and Ta at 400 eV": 1.9, "Cl and Ta_pv at 400 eV": 3.2, "Cl_h and Ta_sv_GW at 900 eV": 2.9}}, {"distance_Å": 1.5, "all_electrons_eV": 10.46, "VASP_eV": {"Cl and Ta at 400 eV": 11.12, "Cl and Ta_pv at 400 eV": 10.89, "Cl_h and Ta_sv_GW at 900 eV": 10.78}, "error_in_%": {"Cl and Ta at 400 eV": 6.3, "Cl and Ta_pv at 400 eV": 4.1, "Cl_h and Ta_sv_GW at 900 eV": 3.1}}, {"distance_Å": 1.6, "all_electrons_eV": 4.508, "VASP_eV": {"Cl and Ta at 400 eV": 4.961, "Cl and Ta_pv at 400 eV": 4.722, "Cl_h and Ta_sv_GW at 900 eV": 4.672}, "error_in_%": {"Cl and Ta at 400 eV": 10.1, "Cl and Ta_pv at 400 eV": 4.8, "Cl_h and Ta_sv_GW at 900 eV": 3.6}}, {"distance_Å": 1.8, "all_electrons_eV": -1.956, "VASP_eV": {"Cl and Ta at 400 eV": -1.83, "Cl and Ta_pv at 400 eV": -1.919, "Cl_h and Ta_sv_GW at 900 eV": -1.92}}, {"distance_Å": 2.0, "all_electrons_eV": -4.405, "VASP_eV": {"Cl and Ta at 400 eV": -4.373, "Cl and Ta_pv at 400 eV": -4.396, "Cl_h and Ta_sv_GW at 900 eV": -4.398}}, {"distance_Å": 2.2, "all_electrons_eV": -4.979, "VASP_eV": {"Cl and Ta at 400 eV": -4.955, "Cl and Ta_pv at 400 eV": -4.968, "Cl_h and Ta_sv_GW at 900 eV": -4.975}}]}, "notes_on_the_results": {"doubts": ["At 1.8, 2 Å a coupled-cluster amplitude is over 0.25, so one determinant describes the pair poorly, and MP2 and CCSD(T) are less sure there."]}, "run_times": ["a free atom's levels in PySCF, in r²SCAN and then Hartree–Fock, to choose its frozen core, 2 runs (1 atoms): 2 to 37 s each on 16 vCPUs (AMD EPYC).", "all-electron runs of a free atom in PySCF: a search of its configurations in r²SCAN, and then LDA, PBE0, ωB97M-V, Hartree–Fock, MP2 and CCSD(T), 2 runs (1 atoms): 6 to 904 s each on 16 vCPUs (AMD EPYC).", "all-electron runs of the pair at each distance in PySCF: a search of its configurations in r²SCAN, and then LDA, PBE0, ωB97M-V, Hartree–Fock, MP2 and CCSD(T) (2 atoms): 5,994 s on 32 vCPUs (AMD EPYC).", "a search of the pair's configurations, in all-electron Hartree–Fock in PySCF (2 atoms): 1,867 s on 16 vCPUs (AMD EPYC).", "all-electron runs of a free atom in PySCF, from each high-spin filling of its s and d orbitals: r²SCAN, LDA, PBE0, ωB97M-V, Hartree–Fock, MP2 and CCSD(T) (1 atoms): 294 s on 16 vCPUs (AMD EPYC).", "all-electron r²SCAN single points without spin in PySCF, of the pair and its atoms (2 atoms): 168 s on 16 vCPUs (AMD EPYC)."]}